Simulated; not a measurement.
{"formula": "C10H13CuN3O6", "space_group": "P-1", "property": "electric field gradients and quadrupole couplings", "method": {"name": "r²SCAN+rVV10", "program": "dft", "known_error": "In our tests on 74 crystals, none a known magnet or with a U, 83 quadrupole couplings lay typically 10% from the measured ones, but small ones can be far off, and in four salts with nearly degenerate d orbitals Fe's Mössbauer splittings were mostly 1.6 to 3 times too large."}, "notes": ["The gradients are for atoms at rest. Vzz is the tensor's principal value of largest size. A coupling is the size of eQVzz/h, for the isotope's tabulated quadrupole moment Q (Stone, IAEA, INDC(NDS)-0833, 2021). A site's number counts its element's sites in the structure's order.", "The gradients are those of the magnetic state, whose order, uneven filling of the orbitals or slight distortion can give a site a gradient or an asymmetry that the structure's symmetry forbids. Where it makes a site's atoms differ, the largest is given. An NQR line leaves out the hyperfine field of that order, which would split it.", "Our tests had no ²H, and no ¹⁴N in a molecule. Where water or a CH₃, NH₃ or NH₄ group turns, a measured coupling is an average, and can be far smaller.", "The remaining notes are on the crystal's structure and ground state.", "r²SCAN binds monovalent Cu in oxides too weakly against divalent Cu and the metal, by about 0.1 eV for each Cu atom in our test against measurement. So it makes Cu₂O unstable against CuO and Cu, though the real one is stable.", "Without a U, the gap in r²SCAN+rVV10 of a compound with moments on an open d shell can be several times too narrow.", "r²SCAN+rVV10 can choose the wrong magnetic order, or give one to a crystal that really has none."], "caution": "Some of these results are doubtful; see the notes after them.", "structure": {"cell": {"a": 5.461, "b": 6.534, "c": 17.027, "alpha": 91.86, "beta": 95.13, "gamma": 106.22}, "sites": [["N", "2i", 0.1253, 0.305, 0.0524], ["N", "2i", 0.1304, 0.7723, 0.6046], ["N", "2i", 0.3841, 0.9463, 0.2124], ["H", "2i", 0.0276, 0.4598, 0.6416], ["H", "2i", 0.0345, 0.8773, 0.5844], ["H", "2i", 0.0941, 0.8366, 0.2838], ["H", "2i", 0.2352, 0.33, 0.8266], ["H", "2i", 0.2363, 0.4588, 0.4014], ["H", "2i", 0.1878, 0.7528, 0.4834], ["H", "2i", 0.249, 0.5444, 0.5389], ["H", "2i", 0.293, 0.3791, 0.1569], ["H", "2i", 0.3707, 0.3705, 0.9648], ["H", "2i", 0.3392, 0.8809, 0.0145], ["H", "2i", 0.3555, 0.2479, 0.6041], ["H", "2i", 0.3504, 0.9561, 0.8679], ["H", "2i", 0.4634, 0.3661, 0.6881], ["Cu", "2i", 0.3759, 0.9227, 0.6959], ["C", "2i", 0.0247, 0.7677, 0.0843], ["C", "2i", 0.041, 0.2497, 0.8383], ["C", "2i", 0.0552, 0.4059, 0.3637], ["C", "2i", 0.0974, 0.3399, 0.2811], ["C", "2i", 0.1421, 0.8414, 0.2235], ["C", "2i", 0.1754, 0.3097, 0.9801], ["C", "2i", 0.2665, 0.7155, 0.5406], ["C", "2i", 0.2802, 0.8684, 0.0736], ["C", "2i", 0.4491, 0.1679, 0.4465], ["C", "2i", 0.4523, 0.9572, 0.1381], ["O", "2i", 0.0867, 0.8002, 0.7575], ["O", "2i", 0.3034, 0.4298, 0.2542], ["O", "2i", 0.3121, 0.1818, 0.5002], ["O", "2i", 0.3451, 0.3798, 0.1025], ["O", "2i", 0.3241, 0.2509, 0.6598], ["O", "2i", 0.362, 0.0664, 0.3801]], "relaxed_in": "r²SCAN+rVV10", "starting_structure": "a measured one from the Crystallography Open Database"}, "values": {"sites": {"N1": {"Vzz_1e21_V_per_m2": -12.4, "asymmetry": 0.34, "isotope": "14N", "quadrupole_coupling_size_MHz": 6.13, "highest_NQR_line_MHz": 5.13}, "N2": {"Vzz_1e21_V_per_m2": -6.87, "asymmetry": 0.43, "isotope": "14N", "quadrupole_coupling_size_MHz": 3.4, "highest_NQR_line_MHz": 2.91}, "N3": {"Vzz_1e21_V_per_m2": -4.86, "asymmetry": 0.1, "isotope": "14N", "quadrupole_coupling_size_MHz": 2.4, "highest_NQR_line_MHz": 1.87}, "H1": {"Vzz_1e21_V_per_m2": 2.51, "asymmetry": 0.07, "isotope": "2H", "quadrupole_coupling_size_MHz": 0.174, "highest_NQR_line_MHz": 0.133}, "H2": {"Vzz_1e21_V_per_m2": 3.16, "asymmetry": 0.12, "isotope": "2H", "quadrupole_coupling_size_MHz": 0.219, "highest_NQR_line_MHz": 0.171}, "H3": {"Vzz_1e21_V_per_m2": 2.77, "asymmetry": 0.06, "isotope": "2H", "quadrupole_coupling_size_MHz": 0.191, "highest_NQR_line_MHz": 0.146}, "H4": {"Vzz_1e21_V_per_m2": 2.85, "asymmetry": 0.07, "isotope": "2H", "quadrupole_coupling_size_MHz": 0.197, "highest_NQR_line_MHz": 0.151}, "H5": {"Vzz_1e21_V_per_m2": 2.73, "asymmetry": 0.05, "isotope": "2H", "quadrupole_coupling_size_MHz": 0.189, "highest_NQR_line_MHz": 0.144}, "H6": {"Vzz_1e21_V_per_m2": 2.68, "asymmetry": 0.06, "isotope": "2H", "quadrupole_coupling_size_MHz": 0.185, "highest_NQR_line_MHz": 0.142}, "H7": {"Vzz_1e21_V_per_m2": 2.62, "asymmetry": 0.07, "isotope": "2H", "quadrupole_coupling_size_MHz": 0.181, "highest_NQR_line_MHz": 0.139}, "H8": {"Vzz_1e21_V_per_m2": 2.87, "asymmetry": 0.19, "isotope": "2H", "quadrupole_coupling_size_MHz": 0.198, "highest_NQR_line_MHz": 0.158}, "H9": {"Vzz_1e21_V_per_m2": 2.68, "asymmetry": 0.09, "isotope": "2H", "quadrupole_coupling_size_MHz": 0.185, "highest_NQR_line_MHz": 0.143}, "H10": {"Vzz_1e21_V_per_m2": 2.91, "asymmetry": 0.06, "isotope": "2H", "quadrupole_coupling_size_MHz": 0.201, "highest_NQR_line_MHz": 0.154}, "H11": {"Vzz_1e21_V_per_m2": 3.5, "asymmetry": 0.11, "isotope": "2H", "quadrupole_coupling_size_MHz": 0.242, "highest_NQR_line_MHz": 0.188}, "H12": {"Vzz_1e21_V_per_m2": 2.72, "asymmetry": 0.08, "isotope": "2H", "quadrupole_coupling_size_MHz": 0.188, "highest_NQR_line_MHz": 0.145}, "H13": {"Vzz_1e21_V_per_m2": 3.26, "asymmetry": 0.13, "isotope": "2H", "quadrupole_coupling_size_MHz": 0.225, "highest_NQR_line_MHz": 0.176}, "Cu": {"Vzz_1e21_V_per_m2": -10.5, "asymmetry": 0.03, "Vzz_axis": "at 89° to its shortest bond (to N)", "isotope": "63Cu", "quadrupole_coupling_size_MHz": 55.7, "highest_NQR_line_MHz": 27.8}, "C1": {"Vzz_1e21_V_per_m2": 3.66, "asymmetry": 0.22}, "C2": {"Vzz_1e21_V_per_m2": 2.68, "asymmetry": 0.1}, "C3": {"Vzz_1e21_V_per_m2": 2.81, "asymmetry": 0.29}, "C4": {"Vzz_1e21_V_per_m2": 3.81, "asymmetry": 0.34}, "C5": {"Vzz_1e21_V_per_m2": 3.16, "asymmetry": 0.92}, "C6": {"Vzz_1e21_V_per_m2": 2.11, "asymmetry": 0.31}, "C7": {"Vzz_1e21_V_per_m2": 2.74, "asymmetry": 0.24}, "C8": {"Vzz_1e21_V_per_m2": 2.58, "asymmetry": 0.07}, "C9": {"Vzz_1e21_V_per_m2": 3.89, "asymmetry": 0.36}, "C10": {"Vzz_1e21_V_per_m2": -3.06, "asymmetry": 0.97}, "O1": {"Vzz_1e21_V_per_m2": 9.62, "asymmetry": 0.97, "isotope": "17O", "quadrupole_coupling_size_MHz": 5.95, "highest_NQR_line_MHz": 1.58}, "O2": {"Vzz_1e21_V_per_m2": -11.2, "asymmetry": 0.66, "isotope": "17O", "quadrupole_coupling_size_MHz": 6.94, "highest_NQR_line_MHz": 1.94}, "O3": {"Vzz_1e21_V_per_m2": -12.5, "asymmetry": 0.51, "isotope": "17O", "quadrupole_coupling_size_MHz": 7.74, "highest_NQR_line_MHz": 2.22}, "O4": {"Vzz_1e21_V_per_m2": 19.5, "asymmetry": 0.51, "isotope": "17O", "quadrupole_coupling_size_MHz": 12.1, "highest_NQR_line_MHz": 3.46}, "O5": {"Vzz_1e21_V_per_m2": -12.1, "asymmetry": 0.92, "isotope": "17O", "quadrupole_coupling_size_MHz": 7.51, "highest_NQR_line_MHz": 2.01}, "O6": {"Vzz_1e21_V_per_m2": -9.74, "asymmetry": 0.99, "isotope": "17O", "quadrupole_coupling_size_MHz": 6.03, "highest_NQR_line_MHz": 1.6}}}, "ground_state": {"method": "r²SCAN+rVV10", "program": "dft", "energy_above_hull_meV_per_atom": 239, "magnetic_order": "antiferromagnetic", "kind_of_order_is_decided_in_this_method": false}, "notes_on_the_results": {"notes": ["By Löwdin's projections, Cu's d orbitals hold 9.32 electrons, and dxy + dx²−y² − (dxz + dyz)/2 − dz² is −0.57, with z along the axis of Vzz. These counts move charge from anions to cations, so they compare only between sites with like neighbours, and to about 0.03 electron. A positive imbalance makes Vzz more positive, but uneven p orbitals, which aren't counted, often outweigh it.", "Where the asymmetry is near 1, Vzz's sign and axis say little.", "The remaining notes are on the crystal's structure and ground state.", "The magnetic order is undecided, since the lowest states are too close to rank with confidence."]}, "run_times": {"this_property": ["r²SCAN+rVV10 single point with electric field gradients (66 atoms, 70 k-points, spin-polarised): 3.7 min on 16 vCPUs (AMD EPYC).", "r²SCAN+rVV10 single point (66 atoms, 70 k-points, spin-polarised): 4.7 min on 16 vCPUs (AMD EPYC).", "Together these used 2.2 vCPU-hours."]}}